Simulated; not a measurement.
{"formula": "Ca3PdIn3Sn2", "space_group": "P-62m", "property": "electric field gradients and quadrupole couplings", "method": {"name": "r²SCAN", "program": "our DFT code", "known_error": "In our tests on 74 crystals, 83 quadrupole couplings of various elements lay typically 10% from the measured ones, and within 25% four times in five, though small ones can be far off."}, "notes": ["The gradients are for atoms at rest. Vzz is the tensor's principal value of largest size. A coupling is the size of eQVzz/h, for the isotope's tabulated quadrupole moment Q (Stone, IAEA, INDC(NDS)-0833, 2021).", "Spin–orbit coupling is left out, which can move the gradients at and beside In and Sn. In our tests it moved some heavy elements' by next to nothing, and Bi's in Bi₂Se₃ by over half.", "The gradient at Pd is what is left of large parts that cancel. In our repeats of gradients over 0.3 × 10²¹ V/m² that passed our other checks, our DFT code's and VASP's sizes differed by over a quarter at 3 of 36 sites of Pd and 12 of 55 of Pt."], "caution": "Some of these results are doubtful; see the notes after them.", "values": {"sites": {"Ca": {"Vzz_1e21_V_per_m2": -0.72, "asymmetry": 0.56, "isotope": "43Ca", "quadrupole_coupling_size_MHz": 0.711, "highest_NQR_line_MHz": 0.147}, "Pd": {"Vzz_1e21_V_per_m2": 2.26, "asymmetry": 0.0, "isotope": "105Pd", "quadrupole_coupling_size_MHz": 36.1, "highest_NQR_line_MHz": 10.8}, "In": {"Vzz_1e21_V_per_m2": -9.17, "asymmetry": 0.13, "Vzz_axis": "along c", "isotope": "115In", "quadrupole_coupling_size_MHz": 171, "highest_NQR_line_MHz": 28.5}, "Sn": {"Vzz_1e21_V_per_m2": -22.2, "asymmetry": 0.0}}}, "structure": {"cell": {"a": 7.606, "c": 4.549}, "sites": [["Ca", "3f", 0.4064, 0, 0], ["Pd", "1a", 0, 0, 0], ["In", "3g", 0.7658, 0, 0.5], ["Sn", "2d", "1/3", "2/3", 0.5]], "relaxed_in": "r²SCAN", "starting_structure": "a calculated one from the Alexandria database"}, "ground_state": {"method": "r²SCAN", "program": "our DFT code", "energy_above_hull_meV_per_atom": 0, "magnetic_order": "none"}, "notes_on_the_results": {"notes": ["By Löwdin's projections, In's p orbital along the axis of Vzz holds 0.90 electrons, and the two across it 0.67 each on average. These counts move charge from anions to cations, so they compare only between sites with like neighbours, and to about 0.03 electron. In our tests such counts followed large changes of a gradient, but not always those of about 10%.", "At Ca, Pd and Sn, a coarser mesh of k-points may change the gradient by up to a quarter, or by 0.04 × 10²¹ V/m² where it is small."]}, "run_times": {"this_property": ["Our DFT code, r²SCAN single point with electric field gradients (9 atoms, 2,178 k-points): 26 s on 16 vCPUs (AMD EPYC).", "Our DFT code, r²SCAN single point with electric field gradients (9 atoms, 1,134 k-points): 46 s on 4 vCPUs (AMD EPYC).", "Our DFT code, r²SCAN single point (9 atoms, 539 k-points): 42 s on 4 vCPUs (AMD EPYC).", "Together these used 13 vCPU-minutes."]}}